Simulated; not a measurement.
{"material": "amorphous As₁₅Ge₁₀Se₇₅", "family": "selector and phase-change alloys", "design": {"base": "Se", "second": "Ge", "second_percent": 10, "third": "As", "third_percent": 15, "fourth": null, "fourth_percent": 0}, "nominal_atomic_percent": {"As": 15.0, "Ge": 10.0, "Se": 75.0}, "method": "One cell of this glass, which learned potentials quenched from the melt and DFT then relaxed. One cell's values scatter about the glass's. The melts were cooled under a load, which was chosen to bring six trial glasses near their measured densities. So fast a quench leaves more disorder than a real glass has, and the composition may really crystallise or unmix. VASP then calculated the cells in r²SCAN+rVV10 at one k-point, without spin. A cell counts as relaxed if no force is over 0.15 eV/Å. A learned potential proposes how the ions follow a strain or a field, and directions in which it slides are pinned. That can leave one cell's modulus a fifth too high. The moduli are Voigt's averages, an upper bound. Neighbours are counted within 0.4 Å of the sum of their covalent radii but not across four-membered rings, and their means are over the atoms. The mean bond length averages each kind of bond's median. The formation energy is from the elements' crystals and molecules, whose runs had their own cutoff and k-meshes, with no correction. The electrons' responses are plain r²SCAN's. The spectrum is of independent electrons on a finer mesh, with the empty bands raised by HSE06's shift. Tauc's line is fitted where α is 100,000 to 400,000 per cm. The index is at 1550 nm, from that spectrum alone. The index leaves out the defects' absorption, below the Tauc gap or under 0.25 eV in r²SCAN. A nearly gapless cell's index can be a fifth from the others'.", "check_against_measurements": {"summary": "Against measurements on chalcogenide films and glasses, this method's mean error, and its root-mean-square error in a change, were: density 3% low and 4% (32 cases, and 1 with no value); Young's modulus 14% low and 20% (32 cases); index 7% high and 11% (18 cases); dielectric constant κ 4% high and 24% (8 cases, and 2 with no value); Tauc gap 22% low and 29% (27 cases). Over amorphous materials of all sorts, they were 1% high and 2% for 50 bond lengths, and 1% high and 13% for 53 coordination numbers. Between like materials the Tauc gap did no better than predicting no change. There were too few cases to judge dielectric constant κ. No formation energy or thermal conductivity was compared.", "properties": {"density": {"bar": "met", "least_change_taken_as_resolved": "10%"}, "Young's modulus": {"bar": "missed, with an error in a change of 20%, against a bar of 13% and 44% for predicting no change", "least_change_taken_as_resolved": "22%"}, "refractive index": {"bar": "missed, with an error in a change of 11%, against a bar of 3.5% and 22% for predicting no change", "least_change_taken_as_resolved": "13%"}, "mean bond length": {"bar": "missed, with an error in a change of 2.7% among films, against a bar of 2% and 22% for predicting no change", "least_change_taken_as_resolved": "4%"}, "mean coordination number": {"bar": "missed, with an error in a change of 13% (15% among films), against a bar of 10% and 69% for predicting no change", "least_change_taken_as_resolved": "17%"}}, "failed": {"Tauc gap, between like materials": "an error in a change of 29%, against a bar of 9% and 24% for predicting no change"}}, "atoms_in_the_cell": {"As": 16, "Ge": 10, "Se": 77}, "density_g_per_cm3": 4.231, "youngs_modulus_gpa": 10.392, "mean_coordination": 2.35, "mean_bond_length_angstrom": 2.39, "formation_energy_ev_per_atom": -0.047, "bulk_modulus_gpa": 9.956, "shear_modulus_gpa": 3.919, "failures": [], "structure_from_the_learned_potential": {"cubic_cell_side_angstrom": 14.565, "positions_angstrom": {"As": [[7.476, 8.709, 8.287], [10.121, 8.523, 10.451], [2.095, 9.094, 10.344], [2.8, 5.952, 7.044], [14.056, 5.548, 7.529], [1.591, 11.01, 4.741], [10.465, 11.73, 11.248], [12.04, 3.056, 14.472], [7.493, 3.155, 11.682], [2.223, 2.856, 13.377], [10.396, 10.449, 7.657], [5.648, 12.574, 5.995], [13.068, 11.645, 9.3], [4.593, 9.152, 7.299], [10.583, 0.554, 9.854], [0.255, 6.41, 12.307]], "Ge": [[2.117, 13.247, 1.77], [11.043, 1.195, 6.369], [3.29, 6.361, 2.006], [6.073, 2.568, 3.989], [8.719, 14.09, 12.901], [1.214, 13.698, 6.522], [5.002, 4.773, 13.811], [0.225, 6.589, 1.625], [11.605, 5.231, 2.8], [9.004, 3.315, 4.335]], "Se": [[10.835, 13.081, 13.192], [0.914, 1.452, 3.77], [4.51, 5.869, 4.046], [11.023, 12.425, 2.391], [5.651, 0.139, 14.069], [3.963, 13.703, 9.134], [2.601, 12.624, 14.157], [5.773, 12.081, 9.424], [7.286, 12.713, 7.783], [1.826, 8.266, 2.11], [5.626, 10.227, 5.35], [0.88, 8.75, 12.39], [9.765, 7.746, 0.546], [9.655, 4.013, 11.019], [7.172, 13.498, 4.375], [8.143, 10.257, 2.882], [7.574, 3.582, 2.452], [4.356, 10.104, 12.991], [14.421, 12.705, 4.835], [9.981, 5.47, 1.035], [10.209, 1.262, 4.175], [12.181, 10.362, 2.449], [6.708, 3.758, 9.428], [8.35, 0.014, 10.589], [0.416, 12.838, 10.117], [2.486, 11.747, 6.894], [3.977, 7.565, 10.494], [10.648, 1.333, 0.865], [4.789, 2.988, 0.669], [0.083, 11.68, 14.281], [12.185, 8.864, 7.317], [1.645, 4.687, 1.649], [6.821, 12.722, 13.399], [2.71, 0.962, 11.935], [5.699, 8.786, 11.604], [13.422, 6.538, 14.251], [1.341, 5.846, 9.052], [11.089, 7.098, 12.1], [8.288, 7.072, 9.831], [9.614, 1.887, 8.106], [12.875, 6.207, 10.827], [11.909, 13.544, 6.617], [3.332, 11.889, 3.293], [14.339, 12.828, 1.765], [5.505, 0.299, 3.412], [9.035, 9.947, 12.075], [3.285, 4.605, 12.134], [13.681, 1.467, 13.701], [13.635, 3.259, 8.244], [2.405, 1.044, 2.013], [7.134, 5.218, 12.869], [0.334, 0.019, 8.571], [8.548, 1.388, 14.397], [9.121, 8.801, 6.51], [5.021, 1.034, 11.994], [14.18, 9.993, 7.961], [3.137, 11.099, 11.237], [6.026, 7.207, 7.119], [10.391, 11.958, 5.761], [3.949, 3.619, 4.32], [7.323, 3.014, 5.977], [10.454, 5.103, 4.887], [11.142, 2.283, 11.457], [2.57, 8.247, 6.34], [4.748, 6.932, 0.257], [0.099, 2.943, 12.141], [0.99, 5.22, 5.644], [7.697, 8.478, 1.427], [2.226, 1.13, 5.685], [12.749, 10.006, 0.277], [12.569, 10.515, 11.362], [12.974, 3.383, 2.142], [4.579, 2.875, 9.239], [4.742, 0.899, 7.874], [13.134, 2.361, 6.148], [13.108, 6.994, 3.28], [9.033, 11.823, 1.35]]}}, "structure_relaxed_by_dft": {"cubic_cell_side_angstrom": 14.647, "positions_angstrom": {"As": [[7.684, 8.794, 8.333], [10.312, 8.441, 10.575], [2.463, 9.573, 10.601], [2.869, 5.847, 7.199], [14.193, 5.339, 7.806], [2.085, 10.908, 4.93], [10.438, 11.697, 11.247], [11.96, 2.967, 14.443], [7.288, 3.137, 11.572], [2.008, 2.893, 13.399], [10.647, 10.484, 7.725], [5.782, 12.687, 6.025], [13.276, 11.705, 9.424], [4.684, 9.213, 7.433], [10.627, 0.634, 9.879], [0.523, 6.906, 12.458]], "Ge": [[1.669, 13.312, 2.176], [11.162, 1.196, 6.326], [3.251, 6.364, 2.029], [6.176, 2.624, 3.911], [8.657, 14.231, 12.832], [1.535, 13.773, 6.73], [4.917, 4.664, 13.912], [0.218, 6.766, 1.586], [11.69, 5.288, 2.593], [9.141, 3.332, 4.228]], "Se": [[10.785, 13.209, 13.079], [0.77, 1.49, 4.008], [4.471, 5.886, 4.071], [10.58, 12.394, 2.414], [5.675, 0.348, 14.122], [4.231, 13.574, 9.338], [1.57, 12.301, 0.039], [6.118, 11.992, 9.405], [7.515, 12.765, 7.721], [1.878, 8.346, 2.186], [5.635, 10.306, 5.426], [1.095, 9.249, 12.564], [9.864, 7.743, 0.19], [9.373, 4.032, 10.715], [7.163, 13.557, 4.25], [7.787, 10.12, 2.472], [7.676, 3.613, 2.355], [4.846, 9.988, 13.275], [0.067, 12.31, 5.281], [10.091, 5.489, 0.814], [10.414, 1.285, 4.092], [11.849, 10.438, 2.375], [6.32, 3.816, 9.407], [8.366, 0.083, 10.509], [0.649, 12.735, 10.216], [2.794, 11.792, 7.101], [4.029, 7.702, 10.748], [10.77, 1.075, 0.695], [4.647, 2.939, 0.749], [13.867, 12.562, 14.598], [12.424, 8.91, 7.321], [1.515, 4.777, 1.692], [6.727, 12.933, 13.299], [2.57, 0.783, 12.225], [5.97, 8.718, 11.715], [13.573, 7.003, 14.25], [1.462, 5.693, 9.231], [11.393, 6.661, 11.795], [8.436, 7.088, 9.846], [9.617, 1.767, 8.011], [13.456, 6.825, 10.681], [12.189, 13.698, 6.619], [3.388, 12.33, 3.488], [14.137, 12.791, 3.011], [5.524, 0.361, 3.383], [9.265, 9.844, 12.291], [3.282, 4.475, 12.163], [13.59, 1.549, 13.371], [13.936, 2.973, 8.345], [1.995, 1.015, 2.051], [7.016, 5.12, 12.911], [0.618, 14.591, 8.772], [8.579, 1.314, 14.494], [9.319, 8.895, 6.536], [4.851, 1.115, 12.062], [14.38, 10.0, 8.149], [3.717, 11.337, 11.695], [6.162, 7.309, 7.245], [10.719, 12.026, 5.831], [4.021, 3.613, 4.304], [7.462, 3.036, 5.882], [10.599, 5.134, 4.715], [10.979, 2.505, 11.411], [2.677, 8.17, 6.556], [4.603, 6.86, 0.177], [14.633, 3.235, 12.083], [0.994, 5.248, 5.824], [7.717, 8.393, 0.885], [2.302, 1.165, 5.768], [12.812, 10.47, 0.229], [12.621, 10.624, 11.459], [13.067, 3.442, 1.926], [4.335, 2.635, 9.181], [4.79, 0.669, 7.898], [13.197, 2.475, 6.172], [13.098, 7.108, 3.154], [8.64, 11.898, 1.181]]}}, "run_times": ["melt and quench on a learned NEP in LAMMPS, and an anneal on PET-MAD-S 1.6, 6 runs (97 to 103 atoms): 620 to 705 s each on 4 vCPUs (Intel Xeon).", "r²SCAN+rVV10 relaxation in VASP, 6 runs (97 to 103 atoms): 350 to 1,711 s each on 16 vCPUs (AMD EPYC, Intel Xeon).", "r²SCAN response to a field in VASP, 4 runs (97 to 103 atoms): 839 to 1,569 s each on 16 vCPUs (AMD EPYC, Intel Xeon).", "r²SCAN+rVV10 force constants in VASP, 4 runs (97 to 103 atoms): 381 to 1,048 s each on 16 vCPUs (AMD EPYC, Intel Xeon).", "r²SCAN+rVV10 elastic constants in VASP, 6 runs (97 to 103 atoms): 562 to 1,424 s each on 16 vCPUs (AMD EPYC, Intel Xeon).", "HSE06 levels in VASP, 4 runs (97 to 103 atoms): 119 to 260 s each on 16 vCPUs (AMD EPYC).", "r²SCAN optical spectrum in VASP, 4 runs (97 to 103 atoms): 343 to 481 s each on 16 vCPUs (AMD EPYC)."]}